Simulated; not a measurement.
{"formula": "Ni2MnSb", "space_group": "Fm-3m", "property": "plasma frequency and Fermi velocity", "method": {"name": "r²SCAN", "program": "The DFT code and BoltzTraP2 26.3.1", "known_error": "In our tests on 28 metals, its plasma frequencies missed the measured ones by 13% in the median and were mostly too high, most of all in the magnets Fe and FeSn, at 1.7 and 2.6 times the measured."}, "notes": ["BoltzTraP2 interpolated the bands from 145 irreducible k-points. The sums over the Fermi surface are at 300 K, without spin–orbit coupling. The plasma frequency is Drude's, unscreened. All electrons are taken to have one mean free path λ, which isn't calculated. Correlations that make electrons heavier are left out.", "These are the figures of the magnetic order that is given, and can change much with that order.", "The remaining notes are on the crystal's structure and ground state.", "r²SCAN can give a metal moments that are too large, or that the real one lacks, and can choose the wrong order."], "values": {"plasma_frequency_eV": 5.27, "rms_fermi_velocity_1e5_m_per_s": 5.24, "resistivity_times_mean_free_path_1e-16_ohm_m2": 10.7, "spin_polarisation_of_current_percent": 60}, "structure": {"cell": {"a": 6.029}, "sites": [["Ni", "8c", 0.25, 0.25, 0.25], ["Mn", "4a", 0, 0, 0], ["Sb", "4b", 0.5, 0.5, 0.5]], "relaxed_in": "r²SCAN", "starting_structure": "a measured one from the Crystallography Open Database"}, "ground_state": {"method": "r²SCAN", "program": "dft", "energy_above_hull_meV_per_atom": 109, "magnetic_order": "ferromagnetic"}, "notes_on_the_results": {"notes": ["The mean plasma frequency is 4.72 eV for the majority spin and 2.34 eV for the minority spin, which add in squares. In these sums the two spins have 0.21 and 0.32 states per eV and atom, with root-mean-square velocities of 7.53 and 2.97 × 10⁵ m/s. With one relaxation time, the current's spin polarisation is 60%, in favour of the majority spin."]}, "run_times": {"this_property": ["r²SCAN single point with band energies, 3 runs (4 atoms, 16×16×16 k-mesh, spin-polarised): from 11 s (bands at 56 k-points) to 18 s (bands at 320 k-points) on 4 vCPUs (AMD EPYC), summing to 41 s.", "BoltzTraP2, band interpolation and Boltzmann transport, 2 runs (4 atoms, 6 bands): 12 s (56 irreducible k-points) and 13 s (145 irreducible k-points) on 4 vCPUs (AMD EPYC).", "Together these used 4.4 vCPU-minutes."]}}